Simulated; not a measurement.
{"formula": "MnFe2Pt", "space_group": "I4/mmm", "property": "magnetic moments under pressure", "method": {"name": "r²SCAN, from cells of slightly less and more volume with the shape and atoms relaxed, at 0 K", "program": "dft", "known_error": "In our tests of r²SCAN on three strongly magnetic metals, the net moment's fall with pressure was within 12% of the measured one in two of them, but three times too small in YFe₂, and in 29 crystals whose d ln m/d ln V was 1 or more, another meta-GGA found no magnetic order in half, and typically differed by a factor of two in the rest."}, "notes": ["The values leave out spin–orbit coupling.", "The remaining notes are on the crystal's structure and ground state.", "r²SCAN puts the magnetic metals Cr, Fe and Co too low in energy beside many of their compounds, so one that has been made can seem unstable, most of all where that element is among its competing phases.", "r²SCAN can give a metal moments that are too large, or that the real one lacks, and can choose the wrong order."], "structure": {"cell": {"a": 3.669, "c": 7.917}, "sites": [["Mn", "2a", 0, 0, 0], ["Fe", "4d", 0, 0.5, 0.25], ["Pt", "2b", 0, 0, 0.5]], "relaxed_in": "r²SCAN", "starting_structure": "a calculated one from the Alexandria database"}, "values": {"log_moment_slope_with_log_volume": 0.68, "hydrostatic_bulk_modulus_GPa": 159}, "ground_state": {"method": "r²SCAN", "program": "dft", "energy_above_hull_meV_per_atom": 157, "magnetic_order": "ferrimagnetic"}, "notes_on_the_results": {"notes": ["With 2% less and more volume (steps of 0.02 in ln V), and the shape and atoms relaxed, in the same magnetic order, the pressure changes by +3.33 and −3.02 GPa, which is a bulk modulus of 159 GPa. Each 1% of volume changes a by 0.30% and c by 0.40%.", "The integral of the spin density's size, which is 2.55 μB per atom, changes by −1.36% when squeezed and by +1.35% when stretched, so d ln m/d ln V is 0.68. The net moment changes by −0.012 and +0.019 μB per formula unit."]}, "run_times": {"this_property": ["r²SCAN relaxation in a fixed cell, 5 runs (4 atoms, 3,888 k-points, spin-polarised, 1 step): 7 to 22 s each on 16 vCPUs (Intel Xeon), summing to 79 s."]}}